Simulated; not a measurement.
{"formula": "C17H16ClCuN3O2", "space_group": "P2_1", "property": "effective masses", "method": {"name": "r²SCAN+rVV10 without spin–orbit coupling or phonons, as the bare bands' conductivity masses, averaged over each edge's carriers at 300 K", "program": "The DFT code and BoltzTraP2 26.3.1"}, "notes": ["A carrier's mass is the harmonic mean over directions.", "The distance to the next band is the least at one k-point, among the states within 0.1 eV of the edge.", "A density-of-states mass is that of one band with both spins which would hold as many carriers.", "The moments are held in their order, which a real crystal may have lost at 300 K. Another order, even of nearly the same energy, can halve or double a heavy mass.", "Values are capped at 50 mₑ. A heavier mass is only rough, and the interpolation's noise can make it far too light.", "Coordinates of k are in the reciprocal axes of the conventional cell.", "The remaining notes are on the crystal's structure and ground state.", "r²SCAN binds monovalent Cu in oxides too weakly against divalent Cu and the metal, by about 0.1 eV for each Cu atom in our test against measurement. So it makes Cu₂O unstable against CuO and Cu, though the real one is stable. r²SCAN binds monovalent Cu in halides too weakly against divalent Cu and the metal, by 0.3 to 0.5 eV for each Cu atom in our tests against measurement. So it makes the real CuCl, CuBr and CuI unstable, and halides with less Cu too stable.", "Without a U, the gap in r²SCAN+rVV10 of a compound with moments on an open d shell can be several times too narrow.", "r²SCAN+rVV10 can choose the wrong magnetic order, or give one to a crystal that really has none."], "caution": "Some of these results are doubtful; see the notes after them.", "structure": {"cell": {"a": 8.939, "b": 7.414, "c": 12.096, "beta": 90.13}, "sites": [["N", "2a", 0.127, 0, 0.1959], ["N", "2a", 0.2138, 0.9443, 0.4025], ["N", "2a", 0.2794, 0.3732, 0.4392], ["H", "2a", 0.054, 0.5281, 0.9072], ["H", "2a", 0.0523, 0.4701, 0.2828], ["H", "2a", 0.0979, 0.1775, 0.9412], ["H", "2a", 0.1244, 0.5989, 0.1017], ["H", "2a", 0.1874, 0.0695, 0.4315], ["H", "2a", 0.1859, 0.3442, 0.4841], ["H", "2a", 0.2619, 0.0397, 0.6135], ["H", "2a", 0.272, 0.824, 0.6696], ["H", "2a", 0.3009, 0.7066, 0.4685], ["H", "2a", 0.366, 0.2308, 0.9735], ["H", "2a", 0.3813, 0.8236, 0.308], ["H", "2a", 0.3874, 0.6404, 0.0505], ["H", "2a", 0.426, 0.046, 0.3502], ["H", "2a", 0.408, 0.0601, 0.8176], ["H", "2a", 0.4395, 0.2985, 0.5603], ["H", "2a", 0.4819, 0.1276, 0.1526], ["Cu", "2a", 0.0211, 0.8891, 0.3207], ["C", "2a", 0.0651, 0.0531, 0.1003], ["C", "2a", 0.0816, 0.7421, 0.5275], ["C", "2a", 0.1485, 0.1343, 0.0181], ["C", "2a", 0.169, 0.4905, 0.2618], ["C", "2a", 0.2106, 0.5614, 0.1603], ["C", "2a", 0.2348, 0.8217, 0.4973], ["C", "2a", 0.2739, 0.026, 0.2135], ["C", "2a", 0.2841, 0.4441, 0.3346], ["C", "2a", 0.3003, 0.1628, 0.0361], ["C", "2a", 0.309, 0.9049, 0.599], ["C", "2a", 0.3351, 0.9586, 0.3214], ["C", "2a", 0.3643, 0.1069, 0.1347], ["C", "2a", 0.3614, 0.5852, 0.1313], ["C", "2a", 0.4232, 0.354, 0.4787], ["C", "2a", 0.4372, 0.4692, 0.3075], ["C", "2a", 0.4755, 0.5396, 0.2038], ["C", "2a", 0.4758, 0.9104, 0.5995], ["O", "2a", 0.0215, 0.2481, 0.5476], ["O", "2a", 0.0619, 0.6733, 0.6189], ["Cl", "2a", 0.2013, 0.3292, 0.7566]], "relaxed_in": "r²SCAN+rVV10", "starting_structure": "a measured one from the Crystallography Open Database"}, "values": {"electron_mass_mₑ": "over 50", "electron_masses_by_direction_mₑ": {"along a": 36, "along b": "over 50", "along c": "over 50"}, "electron_density_of_states_mass_mₑ": 16, "effective_density_of_conduction_states_at_300_K_per_cm3": 1.6e+21, "conduction_bottom_at": "zone-boundary point k = (0.5, 0, 0)", "distance_to_the_next_conduction_band_of_its_spin_eV": 0.0, "distance_to_the_conduction_bottom_of_the_other_spin_eV": 1.26, "hole_mass_mₑ": 26, "hole_masses_by_direction_mₑ": {"along b": 11, "along a": 42, "along c": "over 50"}, "hole_density_of_states_mass_mₑ": 13, "effective_density_of_valence_states_at_300_K_per_cm3": 1.2e+21, "valence_top_at": "zone-boundary point k = (0, 0, 0.5)", "distance_to_the_next_valence_band_of_its_spin_eV": 0.0, "distance_to_the_valence_top_of_the_other_spin_eV": 0.01}, "ground_state": {"method": "r²SCAN+rVV10", "program": "dft", "energy_above_hull_meV_per_atom": 193, "magnetic_order": "ferromagnetic", "kind_of_order_is_decided_in_this_method": false}, "notes_on_the_results": {"notes": ["Electrons, whose edge lies at the zone-boundary point k = (0.5, 0, 0): 35.9 mₑ along a, 10000 along b and 14000 along c, with a harmonic mean of 110. Their density-of-states mass, that of one band with both spins which would hold as many carriers as all their valleys do, is 16.0 mₑ. Two bands of one spin meet at the edge, to within 5 meV. The other spin's edge lies about 1.26 eV higher.", "Holes, whose edge lies at the zone-boundary point k = (0, 0, 0.5): 11.2 mₑ along b, 42.4 along a and 940 along c, with a harmonic mean of 26.4. Their density-of-states mass, that of one band with both spins which would hold as many carriers as all their valleys do, is 12.9 mₑ. At the edge's own wavevector, the next band of its spin lies 0.10 eV lower. Among the states within 0.1 eV of the edge, that vertical distance falls to zero. The other spin's edge lies about 0.01 eV lower.", "HSE06 puts the valence top at zone-boundary point k = (0.5, 0, 0), so the holes' masses may differ from these.", "The gap of these bands, 1.53 eV, is well under HSE06's, 2.94, but HSE06 can overstate the gaps of such compounds, so either may be the nearer.", "The remaining notes are on the crystal's structure and ground state.", "The magnetic order is undecided, since the lowest states are too close to rank with confidence."], "on_the_method": {"known_error": "We have no test on magnets or on bands as narrow as its electrons' and holes', whose masses depend strongly on the functional, and whose real carriers often hop as small polarons."}}, "run_times": {"this_property": ["r²SCAN+rVV10 single point with band energies, 6 runs (80 atoms, 48 k-points, spin-polarised): from 64 s (bands at 2 k-points) to 7.5 min (bands at 320 k-points) on 16 vCPUs (AMD EPYC), summing to 23 min.", "BoltzTraP2, band interpolation and Boltzmann transport (80 atoms, 8 bands, 224 irreducible k-points): 3 s on 4 vCPUs (Intel Xeon).", "Together these used 6.2 vCPU-hours."]}}